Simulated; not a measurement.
{"title": "HF breaking the Si–Ge dimer bond of (*Ge)(*GeH)(*Si)Si(OH), with H₂O as the proton's relay, on Si₀.₅Ge₀.₅(100), with OH on each dimer's Si and H on its Ge, on alternate sides of the row, at site 2", "sort": "cleavage of a dimer bond", "process": "chemical etching, by neutral molecules or atoms in a vacuum, with no ions, light or solvent", "equation": "(*Ge)(*GeH)(*Si)Si(OH) + HF(g) + H₂O(g) → (*Ge)(*Si)SiF(OH) + *GeH₂ + H₂O(g)", "notation": "A star marks an atom that is bound to the rest of the solid, a dot a dangling bond, and (g) one molecule or atom in the gas.", "surface": "Si₀.₅Ge₀.₅(100), with OH on each dimer's Si and H on its Ge, on alternate sides of the row.", "molecules": ["HF, hydrogen fluoride", "H₂O, water"], "series": [{"series": "A molecule breaks one of a surface atom's bonds (the proton's relay: H₂O; the surface: Si₀.₅Ge₀.₅(100), with OH on each dimer's Si and H on its Ge, on alternate sides of the row; the site: 2; the bond: to *GeH (a dimer bond); the atom's end groups: (OH); the atom's bonds to the solid: 3)", "what_changes": "the etchant", "here": "HF"}, {"series": "A molecule breaks one of a surface atom's bonds (the etchant: HF; the surface: Si₀.₅Ge₀.₅(100), with OH on each dimer's Si and H on its Ge, on alternate sides of the row; the site: 2; the bond: to *GeH (a dimer bond); the atom's end groups: (OH); the atom's bonds to the solid: 3)", "what_changes": "the proton's relay", "here": "H₂O"}, {"series": "A molecule breaks one of a surface atom's bonds (the etchant: HF; the proton's relay: H₂O; the surface: Si₀.₅Ge₀.₅(100), with OH on each dimer's Si and H on its Ge, on alternate sides of the row; the site: 2; the atom's end groups: (OH); the atom's bonds to the solid: 3; the kind of bond: one to the solid)", "what_changes": "the bond", "here": "to *GeH (a dimer bond)"}, {"series": "A molecule breaks one of a surface atom's bonds (the etchant: HF; the proton's relay: H₂O; the atom's end groups: (OH); the atom's bonds to the solid: 3; the kind of bond: one to the solid)", "what_changes": "the surface and its site, and where an atom has unlike bonds the one that breaks", "here": "Si₀.₅Ge₀.₅(100), with OH on each dimer's Si and H on its Ge, on alternate sides of the row; site 2; (*Ge)(*GeH)(*Si)Si(OH); bond to *GeH (a dimer bond)"}], "method": {"slab": "The slab was cut from the bulk crystal, with 7 atomic layers and an H-capped back. The lowest 2 layers and their H are held. The best arrangements from annealing with the learned potential PET-MAD-S were at most 0.01 eV lower in DFT. For this record DFT relaxed all but the 32 held atoms of the slab's 84 (Ge₂₈Si₂₈H₂₄O₄), in a periodic cell of 11.07 by 11.07 Å at 90° (1.22 nm²) that is 27.5 Å high. The cell's sides and the held atoms' places were set beforehand, with our DFT code, another plane-wave PAW code.", "dft": "Plane-wave PAW DFT in VASP 6.6.1, with a cutoff of 500 eV, a 2×2 mesh of k-points shifted from Γ by 0.5 and 0.5 of a step, Gaussian smearing of 0.01 eV and a dipole correction. Each gas is one molecule in a box, at the same cutoff. The PAW datasets are VASP's F_GW_new, Ge_GW, Ge_d, H_GW, O_GW_new and Si, whose projectors are applied in real space on slabs. Of an element's two, the one with the d shell as valence is for its atoms in the bonds that the search named, those that leave, those bound to N, O or F before the step, and a gas's. Structures were converged on r²SCAN+rVV10's own forces, to 0.03 eV/Å unless a doubt says otherwise, by our optimiser, in which a learned potential only chooses the next point. Each energy is then a single point from a fresh start, with its total moment held at a whole number. Where a closed shell on a slab had orbitals that polarise easily, or a narrow gap, a start with opposed moments was tried too, and a triplet if that won, if the gap was narrow or, in r²SCAN+rVV10, if one atom had filled and empty levels close together. A molecule with a small gap was tried at other total moments. Other methods began from r²SCAN+rVV10's moments, and on a slab kept an open shell's total. The lowest state is given, and that search can miss a lower one. The values in HSE06-D3(BJ), rev-vdW-DF2 and RPBE are such single points on r²SCAN+rVV10's structures, and not those methods' own minima or saddles. RPBE has no dispersion term, so can put a state that dispersion binds, as it does a large adsorbed molecule, far too high. Short launches in RPBE start each run, seed its spins, and print the charges of r²SCAN+rVV10's orbitals, which they then hold still. Their energies and forces, of which VASP can warn, aren't used. HSE06's exact exchange is on VASP's coarser grid (PRECFOCK = Fast), which by an estimate puts about 1% of such cases off by 0.02 to 0.05 eV, or over 10% of a small value.", "search": "Paths were searched with the potential PET-MAD (PET-MAD-S 1.6, learned from r²SCAN without spin), with D3(BJ) added. From 1 choice of reacting atoms it relaxed 240 poses with the bonds half made, tried to climb from 48 of them to saddles, and drove the bonds from 78 other starts, and found 0 paths. 2 of the lowest paths were then tried in DFT. A path, or another reaction altogether, may exist. Beside those counts, a second search from 40 new starts, with another learned potential, offered DFT two further paths. The lowest product was also sought by a second search, from new starts.", "zero_point_terms": "They are harmonic, from the vibrations of 14 atoms at and around the reacting bonds, with all the others held. DFT's are from central differences of 0.03 Å, which soften the turning of an X–H, so that a free H₂'s or HF's reads up to about 200i cm⁻¹. "}, "known_errors": ["Where 17 saddles from the same search were set against experiments, mostly for small molecules on silicon and metals, r²SCAN+rVV10's energy from the gas was off by 0.38 eV on average (70% of their mean size), and too low in 16. Against seven measured activation energies of eliminations from silanes, halodisilanes and germanes in the gas, r²SCAN+rVV10 with zero-point terms was off by 0.18 eV on average (8%), and missed our mark on the changes between like reactions (0.28 eV off, or about 100% of their mean size). On those molecules ωB97M-V (7%) and CCSD(T) (5%) met our marks. The highest step of one atom's removal didn't predict the measured activation energies of eight whole etches of Si and SiO₂, and missed our mark. Three of those, all by halogens or their atoms, had a stage for which no path to a stable product was found, and the other five were off by 0.8 eV on average (about 80%). These checks, and any counts of repeated searches, are from calculations in our DFT code, another code. The quickest 26 of 28 steps that were searched afresh in both codes had the same sort of outcome, though in one a search found only a part of the path. Their r²SCAN+rVV10 barriers and other energies differed by a mean 0.018 eV (under 2%), and by at most 0.05 eV but for two reaction energies (0.13 and 0.28 eV), whose searches probably found different products. The other 2 weren't compared.", "In a random 44 steps with a whole barrier, a harder search from another seed moved that by a mean 0.04 eV (3%), and lowered no highest saddle by over 0.05 eV, but in two it found only a barrier 0.3 or 0.5 eV (5 or 48%) higher. Of eight with a partial or stray path, it lowered one by 1.05 eV (75% of those barriers' mean). Of 11 with no barrier, it gave a saddle in one. ", "Energies are electronic ones, extrapolated to no smearing, with no zero-point, thermal or entropy terms and no spin–orbit coupling. They hold for this slab and coverage, and the slab's size wasn't varied for this case."], "doubts": ["The alloy is one random arrangement, with each layer half Ge and every dimer Si–Ge, whereas Ge gathers at a real face."], "reacting_bonds": {"mechanism_searched": "The reacting Si atom gains F, and the Ge atom from which it parts gains H. The proton goes by way of H₂O, which takes it and gives up one of its own.", "where_the_product's_search_began": "by a relay", "bonds_to_form": ["Si49–F85", "O87–H86", "Ge52–H88"], "bonds_to_break": ["F85–H86", "O87–H88", "Si49–Ge52"]}, "outcome": "No path for this step was found, so the barrier is unknown. The search ended thus: “It reacted in another way first.” The product is the lowest that a separate search with the potential found, relaxed by DFT.", "values": [{"quantity": "barrier", "definition": "No path was found.", "eV": null}, {"quantity": "adsorption energy"}, {"quantity": "reaction energy", "definition": "The energy of the products apart less that of the reactants apart. It's negative where the step releases energy.", "eV": {"r²SCAN+rVV10": -1.55, "HSE06-D3(BJ)": -1.36, "rev-vdW-DF2": -1.38, "RPBE": -0.92}, "agreement": "The slab's 3 methods with dispersion agree on the sign, and span 0.19 eV, or 12% of r²SCAN+rVV10's value. RPBE, without dispersion, has the same sign as r²SCAN+rVV10.", "zero_point_term_to_add_eV": {"r²SCAN+rVV10": 0.03}}], "states": {"about": "All of these are r²SCAN+rVV10's, unless a key names another method. An atom's number is its place in the cell, and a bonded neighbour is any atom within about 1.3 times the sum of the covalent radii, which at a saddle can be a mere contact. Energies count from the surface before the step, with any arriving gas far away. Stiff vibrations are the harmonic ones above 1300 cm⁻¹, of the atoms around the reacting bonds alone. A slab's gap and edges are those of the whole thin slab at its k-points, surface states and underside included, so they aren't the material's own. Those points omit Γ, so they can overstate even the slab's gap, and serve only to compare states. Where a molecule has no bound empty level, its LUMO is a state of its box. The dipole is the whole cell's, and is positive where its positive end is on top. Bader's charges are left out where their basins were doubtful, and on a slab with covalent bonds between like atoms, where their signs can mislead. Hirshfeld's are on another scale, and are usually several times smaller. ", "in_order": [{"state": "the surface before the step", "is": "a minimum", "lengths_Å": {"Si49–Ge52": 2.46}, "stiff_vibrations_per_cm": [2041, 3799], "bonded_neighbours_Å": {"Si49": "O73 1.66, Si42 2.36, Ge41 2.40, Ge52 2.46", "Ge52": "H78 1.54, Ge44 2.44, Ge45 2.45, Si49 2.46"}, "hirshfeld_charges_e": {"Si49": 0.18, "Ge52": 0.04}, "gap_eV": {"r²SCAN+rVV10": 1.49, "HSE06-D3(BJ)": 1.89}, "band_edges_from_the_vacuum_eV": {"r²SCAN+rVV10": {"highest_filled": -4.73, "lowest_empty": -3.24}, "HSE06-D3(BJ)": {"highest_filled": -4.99, "lowest_empty": -3.1}}, "dipole_e_Å": 0.22}, {"state": "the first arriving gas", "is": "a molecule of HF", "lengths_Å": {"F85–H86": 0.92}, "stiff_vibrations_per_cm": [4055], "bonded_neighbours_Å": {"F85": "H86 0.92", "H86": "F85 0.92"}, "hirshfeld_charges_e": {"F85": -0.22, "H86": 0.22}, "homo_lumo_gap_eV": {"r²SCAN+rVV10": 9.72, "HSE06-D3(BJ)": 10.73}}, {"state": "the second arriving gas", "is": "a molecule of H₂O", "lengths_Å": {"O87–H88": 0.96}, "stiff_vibrations_per_cm": [1629, 3778, 3882], "bonded_neighbours_Å": {"O87": "H88 0.96, H89 0.96", "H88": "O87 0.96"}, "hirshfeld_charges_e": {"O87": -0.31, "H88": 0.15}, "homo_lumo_gap_eV": {"r²SCAN+rVV10": 7.19, "HSE06-D3(BJ)": 7.95}}, {"state": "the adsorbed complex", "is": "a minimum off the path, the lowest that was found with the gas whole, which may lie at another site", "energy_eV": -1.29, "lengths_Å": {"O87–H86": 1.46, "F85–H86": 0.99, "O87–H88": 0.98, "F85–H74": 1.68, "H88–O76": 1.74}, "stiff_vibrations_per_cm": [1650, 1997, 2691, 3402, 3442, 3742], "bonded_neighbours_Å": {"H74": "O73 0.98", "O76": "H77 0.96, Si51 1.69", "F85": "H86 0.99", "H86": "F85 0.99", "O87": "H89 0.97, H88 0.98", "H88": "O87 0.98"}, "hirshfeld_charges_e": {"H74": 0.11, "O76": -0.25, "F85": -0.2, "H86": 0.12, "O87": -0.21, "H88": 0.12}, "gap_eV": {"r²SCAN+rVV10": 1.5, "HSE06-D3(BJ)": 1.9}, "dipole_e_Å": -0.05}, {"state": "the surface after the step", "is": "a minimum", "lengths_Å": {"Si49–F85": 1.61, "Ge52–H88": 1.53, "Si49–Ge52": 4.27}, "stiff_vibrations_per_cm": [2041, 2128, 3781], "bonded_neighbours_Å": {"Si49": "F85 1.61, O73 1.64, Si42 2.35, Ge41 2.39", "Ge52": "H88 1.53, H78 1.55, Ge44 2.43, Ge45 2.44", "F85": "Si49 1.61", "H88": "Ge52 1.53"}, "hirshfeld_charges_e": {"Si49": 0.31, "Ge52": 0.1, "F85": -0.19, "H88": -0.06}, "gap_eV": {"r²SCAN+rVV10": 1.56, "HSE06-D3(BJ)": 1.96}, "band_edges_from_the_vacuum_eV": {"r²SCAN+rVV10": {"highest_filled": -4.82, "lowest_empty": -3.26}, "HSE06-D3(BJ)": {"highest_filled": -5.09, "lowest_empty": -3.12}}, "dipole_e_Å": 0.15}, {"state": "the leaving gas", "is": "a molecule of H₂O", "lengths_Å": {"O87–H86": 0.96}, "stiff_vibrations_per_cm": [1636, 3783, 3886], "bonded_neighbours_Å": {"H86": "O87 0.96", "O87": "H89 0.96, H86 0.96"}, "hirshfeld_charges_e": {"H86": 0.15, "O87": -0.31}, "homo_lumo_gap_eV": {"r²SCAN+rVV10": 7.2, "HSE06-D3(BJ)": 7.96}}]}, "structures": {"about": "Positions in Å of the reacting groups and the atoms that hold them, with the vacuum along +z. The minima and saddles are r²SCAN+rVV10's. The slab is periodic in its plane, so two bonded atoms may be printed a cell apart.", "the surface before the step": "Ge41 4.21 4.08 13.97; Si42 6.98 6.84 13.84; Ge44 6.83 1.43 13.94; Ge45 9.64 4.22 13.86; Si49 6.04 5.10 15.13; Ge52 7.76 3.33 15.16; O73 5.57 5.55 16.66; H78 8.17 2.99 16.61", "the surface after the step": "Ge41 4.17 4.10 13.98; Si42 6.97 6.90 13.84; Ge44 6.85 1.38 13.96; Ge45 9.67 4.21 13.87; Si49 5.52 5.64 15.20; Ge52 8.51 2.59 15.27; O73 4.47 6.61 16.01; H78 9.59 1.51 15.53; F85 6.40 4.84 16.29; H88 8.08 3.09 16.65"}, "run_times": ["search for the step's paths with the learned potential PET-MAD and D3(BJ), 2 runs (89 atoms): 7,639 to 10,538 s each on 16 vCPUs (AMD EPYC, Intel Xeon).", "starts for a second search with the learned potential PET-MAD and D3(BJ), 2 runs (89 atoms): 206 to 334 s each on 8 vCPUs (AMD EPYC).", "searches for saddles and their ends with a learned potential, and not DFT, 2 runs (89 atoms): 86 to 269 s each on one shared H100.", "single points on a second search's paths with the learned potential PET-MAD and D3(BJ), 2 runs (89 atoms): 98 to 123 s each on 4 vCPUs (AMD EPYC).", "r²SCAN+rVV10 relaxation in VASP, with the learned potential PET-MAD choosing the steps, 16 runs (84 to 89 atoms): 319 to 1,472 s each on 32 vCPUs (AMD EPYC, Intel Xeon).", "r²SCAN+rVV10 single point in VASP, after a rough start in RPBE, 16 runs (84 to 89 atoms): 290 to 857 s each on 32 vCPUs (AMD EPYC, Intel Xeon).", "r²SCAN+rVV10 relaxation of a molecule in VASP, with the learned potential PET-MAD choosing the steps, 3 runs (2 to 3 atoms): 79 to 112 s each on 8 vCPUs (AMD EPYC, Intel Xeon).", "r²SCAN+rVV10 single point of a molecule in VASP, after a rough start in RPBE, 3 runs (2 to 3 atoms): 86 to 94 s each on 8 vCPUs (AMD EPYC, Intel Xeon).", "r²SCAN+rVV10 search for saddles and their ends in VASP, with the learned potential PET-MAD choosing the steps, 2 runs (89 atoms): 20,297 to 86,628 s each on 32 vCPUs (AMD EPYC, Intel Xeon).", "search for the lowest product with the learned potential PET-MAD and D3(BJ), 2 runs (86 to 89 atoms): 186 to 492 s each on 16 vCPUs (AMD EPYC, Intel Xeon).", "first guesses at the step's saddles with the learned potential PET-MAD and D3(BJ) (86 atoms): 211 s on 16 vCPUs (Intel Xeon).", "relaxations with a learned potential, and not DFT (86 atoms): 28 s on one shared H100.", "checks of the proposed structures with the learned potential PET-MAD and D3(BJ) (86 atoms): 16 s on 8 vCPUs (Intel Xeon).", "rev-vdW-DF2 single point of a molecule in VASP, after a rough start in RPBE, 3 runs (2 to 3 atoms): 26 to 38 s each on 8 vCPUs (AMD EPYC, Intel Xeon).", "RPBE single point of a molecule in VASP, after a rough start in RPBE, 3 runs (2 to 3 atoms): 16 to 20 s each on 8 vCPUs (AMD EPYC, Intel Xeon).", "HSE06-D3(BJ) single point of a molecule in VASP, after a rough start in RPBE, 3 runs (2 to 3 atoms): 23 to 30 s each on 8 vCPUs (AMD EPYC, Intel Xeon).", "rev-vdW-DF2 single point in VASP, after a rough start in RPBE, 4 runs (84 to 89 atoms): 231 to 382 s each on 16 vCPUs (AMD EPYC, Intel Xeon).", "RPBE single point in VASP, after a rough start in RPBE, 4 runs (84 to 89 atoms): 172 to 297 s each on 16 vCPUs (AMD EPYC, Intel Xeon).", "HSE06-D3(BJ) single point in VASP, after a rough start in RPBE, 4 runs (84 to 89 atoms): 713 to 853 s each on 32 vCPUs (AMD EPYC, Intel Xeon).", "r²SCAN+rVV10 force constants by finite differences in VASP, 4 runs (84 to 89 atoms): 6,060 to 9,385 s each on 32 vCPUs (AMD EPYC).", "r²SCAN+rVV10 force constants by finite differences in VASP, 3 runs (2 to 3 atoms): 263 to 425 s each on 8 vCPUs (AMD EPYC, Intel Xeon)."]}